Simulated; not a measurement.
{"formula": "ZrMn6GaGe5", "space_group": "P-6m2", "property": "relaxed structure and formation energy", "method": {"name": "r²SCAN", "program": "dft", "known_error": "On magnetic metals in our tests, it missed measured formation enthalpies by 0.08 eV per atom and volumes by 2% on average. Its competing phases and elements may have used any of our builds. Put on one zero, their energies agreed within 0.13 meV per atom in nine of ten, but about one magnetic run in fifty ended in another state."}, "notes": ["A learned potential took the relaxation's first steps, and DFT finished it. No distortion of lower symmetry was looked for, except any that an order of spins or orbitals brings, so the crystal may be unstable against one.", "The hull is built from a list of measured and predicted phases of these elements, in the same method. Most of those were relaxed by a learned potential and then loosely by DFT, which in a few left the potential's cell as it was.", "In our tests the cohesive energies of 22 transition metals missed by 0.4 eV per atom on average, and a compound carries its elements' errors in proportion.", "The states at the Fermi level are averaged over about 0.1 eV.", "A label such as Ge1 counts that element's sites, in the structure's order.", "Our list of phases has no other structure of this formula, so none was compared.", "r²SCAN can give a metal moments that are too large, or that the real one lacks, and can choose the wrong order."], "values": {"formation_energy_eV_per_atom": -0.287, "energy_above_hull_meV_per_atom": 12, "cohesive_energy_eV_per_atom": 3.93, "band_gap_eV": 0.0, "states_at_fermi_level_per_eV_per_atom": 0.32, "unenhanced_sommerfeld_coefficient_mJ_per_K2_per_mol_of_atoms": 0.74, "density_g_per_cm3": 7.66, "volume_Å3_per_atom": 14.24, "magnetic_order": "antiferromagnetic", "kind_of_order_is_decided_in_this_method": true, "net_moment_μB_per_formula_unit": 0.0, "dimensions_of_bonding": 3, "is_polar": false, "nearest_neighbours_Å": {"Mn–Ge": 2.5, "Mn–Ga": 2.54, "Ge–Ge": 2.64, "Zr–Ge": 2.78}, "neighbours": {"Zr": "8 Ge (2 at 2.78 and 6 at 2.95 Å) and 12 Mn at 3.26 Å", "Mn": "5 Ge at 2.50 to 2.66 Å, 1 Ga at 2.54 Å, 4 Mn (2 at 2.55 and 2 at 2.56 Å) and 2 Zr at 3.26 Å [distorted icosahedron]", "Ga": "6 Mn at 2.54 Å and 9 Ge (3 at 2.95 and 6 at 3.23 Å)", "Ge1 and Ge2": "6 Mn at 2.50 to 2.51 Å, 3 Ge at 2.95 Å and 3 Zr at 2.95 Å", "Ge3": "6 Mn at 2.54 Å and 3 Ga at 2.95 Å", "Ge4": "1 Ge at 2.64 Å, 6 Mn at 2.66 Å, 1 Zr at 2.78 Å and 3 Ga at 3.23 Å"}, "lowest_mixture_of_other_formulas": [{"formula": "Mn5Ge3", "space_group": "P6_3/mcm", "share_of_atoms": 0.615, "formation_energy_eV_per_atom": -0.193, "structure_is_from": "the Materials Project"}, {"formula": "ZrGe2", "space_group": "Cmcm", "share_of_atoms": 0.231, "formation_energy_eV_per_atom": -0.625, "structure_is_from": "the Materials Project"}, {"formula": "MnGa", "space_group": "P4/mmm", "share_of_atoms": 0.154, "formation_energy_eV_per_atom": -0.236, "structure_is_from": "the Materials Project"}], "energy_above_that_mixture_meV_per_atom": 12}, "structure": {"cell": {"a": 5.106, "c": 8.197}, "sites": [["Zr", "1a", 0, 0, 0], ["Mn", "6n", 0.5005, 0.4995, 0.2474], ["Ga", "1d", "1/3", "2/3", 0.5], ["Ge", "1c", "1/3", "2/3", 0], ["Ge", "1e", "2/3", "1/3", 0], ["Ge", "1f", "2/3", "1/3", 0.5], ["Ge", "2g", 0, 0, 0.3387]], "relaxed_in": "r²SCAN", "before_relaxation": {"source": "a guess, made by putting other elements into another crystal's structure, and relaxing or resizing it with learned potentials", "space_group": "P-6m2", "cell": {"a": 5.105, "c": 8.174}, "sites": [["Zr", "1a", 0, 0, 0], ["Mn", "6n", 0.5004, 0.4996, 0.2489], ["Ga", "1d", "1/3", "2/3", 0.5], ["Ge", "1c", "1/3", "2/3", 0], ["Ge", "1e", "2/3", "1/3", 0], ["Ge", "1f", "2/3", "1/3", 0.5], ["Ge", "2g", 0, 0, 0.3384]]}}, "notes_on_the_results": {"notes": ["The formation energy is relative to ω-Zr (lower in r²SCAN than its usual form), antiferromagnetic δ-Mn (lower in r²SCAN than its usual form), α-Ga and diamond Ge.", "The relaxed crystal is itself among the listed phases, one built by analogy with a form of ScMn₆GaGe₅."]}, "run_times": {"relaxation_and_ground_state": ["The learned potential PET-OMat, first guess at the structure, which DFT may not use (13 atoms): 9 s on 4 vCPUs (AMD EPYC).", "r²SCAN single point, 4 runs (13 atoms, spin-polarised): from 43 s (75 k-points) to 75 s (192 k-points, light settings) on 4 vCPUs (AMD EPYC), summing to 4.1 min.", "r²SCAN relaxation, 5 runs (spin-polarised): from 12 s (13 atoms, 320 k-points, 5 steps) to 81 s (26 atoms, 108 k-points, 7 steps) on 16 vCPUs (AMD EPYC), summing to 3.7 min.", "r²SCAN single point, 7 runs (13 atoms, light settings): from 13 s (245 k-points) to 30 s (294 k-points, spin-polarised) on 4 vCPUs (AMD EPYC), summing to 3.0 min.", "r²SCAN single point, 18 runs (spin-polarised): from 12 s (13 atoms, 245 k-points, light settings) to 51 s (26 atoms, 224 k-points) on 16 vCPUs (AMD EPYC), summing to 8.0 min.", "r²SCAN single point with band energies (26 atoms, 300 k-points, bands at 78 k-points, spin-polarised): 83 s on 16 vCPUs (AMD EPYC).", "Together these used 4.0 vCPU-hours."]}}